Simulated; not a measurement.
{"formula": "GaSb", "space_group": "F-43m", "property": "the elastic constants, and the bulk, shear and Young's moduli", "method": {"name": "small strains, starting from the crystal as relaxed in MS2", "program": "VASP 6.6.1", "run_in": "MS2", "as_run": ["VASP strained the relaxed crystal, in MS2."], "in_general": "The cell is strained slightly along each independent direction, its atoms are relaxed, and the elastic constants are read from the stresses, in the ground state's own method and magnetic order. The moduli are Hill's means for a dense polycrystal at 0 K. They say how a perfect crystal gives at first, and nothing of when it yields or breaks. Our DFT code, VASP or ABINIT gives the forces and stresses, and our own scripts fit the constants to them. Outside our DFT code they also relax the atoms, and they correct VASP's stress for its cutoff."}, "notes": ["VASP strained the relaxed crystal, in MS2."], "values": {"bulk_modulus_in_GPa": 51, "shear_modulus_in_GPa": 33, "Young's_modulus_in_GPa": 81}, "structure": {"cell": {"a": 6.13}, "sites": [["Ga", "4a", 0, 0, 0], ["Sb", "4c", 0.25, 0.25, 0.25]], "relaxed_in": "MS2", "starting_structure": "a calculated one from the Materials Project"}, "notes_on_the_results": {"notes": ["Elastic constants in GPa (atoms relaxed under strains of about 1%): C₁₁ = 81.6, C₁₂ = 35.9, C₄₄ = 41.4.", "A polycrystal, by Hill's mean: bulk modulus 51.1 GPa, shear modulus 32.6 GPa, Young's modulus 80.7 GPa, Poisson's ratio 0.24."]}, "run_times": {"this_calculation": ["The learned potential PET-OMat, finite-difference Hessian to precondition DFT's relaxation, 2 runs (2 atoms): 8 to 9 s each on 4 vCPUs (AMD EPYC).", "VASP, MS2 relaxation in a fixed cell for the elastic constants, 2 runs (2 atoms, 19×19×19 k-mesh, 2 steps): 9.5 to 18 min each on 16 vCPUs.", "Together these used 7.4 vCPU-hours."]}}